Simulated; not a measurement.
{"formula": "CaNi4Cu", "space_group": "F-43m", "property": "orbital make-up of the electronic states", "method": {"name": "r²SCAN, with Löwdin's projections of the states", "program": "our DFT code", "known_error": "In our tests on 61 crystals, our DFT code and VASP agreed within 0.05 eV on a centre and 1 point on a share nine times in ten, but another choice of orbitals often changes a share by 10 to 60% of itself, and typically moves a centre by 0.1 eV, or by 0.3 for an early metal's d and 0.7 for a metal's p."}, "notes": ["Our DFT code projects the states on free atoms' orbitals, made orthogonal by Löwdin's method, and our own script averages over energy, so counts and shares are approximate.", "A shell's centre is the mean energy of the middle 80% of its filled states, over all its element's atoms, and its marks are the means around their 10% and 90% points. Its count includes its share of the bonds, so a formally empty shell has one too.", "Energies are from the Fermi level, and states are counted down to −12 eV. A shell may have gaps between its marks, so its centre is a mean and needn't be a level. Weight in a distant band can pull a mark far out, and the centre too.", "Densities of states are of both spins, and are converged to about 5%, except beside narrow peaks and in dips. Those at the Fermi level are averaged over about 0.1 eV, so beside a steep edge they take in its tail.", "The rest of the states lies in shells that aren't named, such as most elements' outer s, or in no orbital, as between the atoms. Most metals' empty p shells aren't projected on, so their neighbours' counts and shares take in part of that weight.", "The empty d shell of Ca is projected on for the shares, and not for the counts.", "The d shell of Ca is wide enough to take in part of the neighbours' states, so its weight at the Fermi level can be too high.", "The remaining notes are on the crystal's structure and ground state.", "r²SCAN can give a metal moments that are too large, or that the real one lacks, and can choose the wrong order."], "values": {"filled_shells": {"Ni 3d": {"electrons_per_atom": 8.9, "centre_eV": -1.72, "lower_mark_eV": -3.3, "upper_mark_eV": -0.5}, "Cu 3d": {"electrons_per_atom": 9.8, "centre_eV": -2.29, "lower_mark_eV": -3.2, "upper_mark_eV": -1.1}}, "states_at_the_fermi_level_per_eV_per_atom": 0.73, "mean_states_per_eV_per_atom_in_ranges_from_the_fermi_level": {"−1.5 to 0 eV": 2.16, "−0.3 to 0 eV": 1.18, "0 to 0.3 eV": 0.66, "0 to 1.5 eV": 0.47}, "shares_at_the_fermi_level_percent": {"Ni 3d": 77, "Ca 3d": 7, "Cu 3d": 2, "the rest": 14}, "states_at_the_fermi_level_per_eV_per_atom_of_its_element": {"Ca 3d": 0.29, "Ni 3d": 0.84, "Cu 3d": 0.09}}, "structure": {"cell": {"a": 6.817}, "sites": [["Ca", "4a", 0, 0, 0], ["Ni", "16e", 0.6242, 0.6242, 0.6242], ["Cu", "4c", 0.25, 0.25, 0.25]], "relaxed_in": "r²SCAN", "starting_structure": "a calculated one from the Alexandria database"}, "ground_state": {"method": "r²SCAN", "program": "our DFT code", "energy_above_hull_meV_per_atom": 120, "magnetic_order": "ferromagnetic"}, "notes_on_the_results": {"notes": ["Within 1.5 eV of the Fermi level the density of states, per eV and atom and averaged over about 0.1 eV, is highest (3.63) at −0.95 eV. It stays above half of that from −1.58 to −0.68 eV, which reaches beyond those 1.5 eV. Within 1.5 eV of the Fermi level it is lowest (0.28) at +1.05 eV.", "The remaining notes are on the crystal's structure and ground state.", "The crystal lies 120 meV per atom above another structure of this formula, one built by analogy with a form of LaNi₄Cu, in space group P-6m2."]}, "run_times": {"this_property": ["Our DFT code, r²SCAN single point with density of states, 2 runs (6 atoms, 9×9×9 k-mesh, 17×17×17 k-mesh for the density of states, spin-polarised): 88 to 99 s each on 4 vCPUs (Intel Xeon).", "Of these, the runs added for the analysis of the shells (methods run: r²SCAN) used 5.9 vCPU-minutes.", "Of these, the runs added for the analysis of the Fermi level (methods run: r²SCAN) used 6.6 vCPU-minutes.", "A calculation may also rest on runs that weren't added for it."]}}